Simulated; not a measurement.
{"formula": "K2Cr2GeS6", "space_group": "C2/m", "property": "refractive index and optical absorption", "method": {"name": "r²SCAN by independent particles, moved to HSE06's gap, without excitons, local fields, phonons or spin–orbit coupling", "program": "dft", "known_error": "We have no test on magnets, and in our tests on 54 other crystals with direct gaps over 1.2 eV, it missed the refractive index measured below the gap by 3% on average."}, "notes": ["In a magnet one shift for all transitions is crude, and those within an ion's own shell, which colour many such crystals, are missing.", "HSE06 can open a false gap in a magnetic chalcogenide, pnictide or intermetallic compound of V, Cr, Fe, Co or Ni that is really a metal, or make a real gap far too wide: in one of our tests three times the measured one.", "The onsets share the error of HSE06's gap. In our tests on 44 magnetic insulators of 3d metals, HSE06 missed the measured gap, mostly an edge of absorption, by 0.7 eV on average, and was usually too wide.", "The remaining notes are on the crystal's structure and ground state.", "r²SCAN can choose the wrong magnetic order, or give one to a crystal that really has none."], "caution": "The crystal's structure or ground state is in some doubt; see the notes after the results.", "values": {"refractive_index_at_long_wavelengths": 2.51, "electronic_permittivity": 6.28, "refractive_index_at_589_nm": 2.78, "refractive_index_at_589_nm_by_polarisation": {"perpendicular to the ab plane": 2.4, "along b": 2.94, "along a": 2.96}, "birefringence_at_long_wavelengths": 0.34, "birefringence_at_589_nm": 0.559, "abbe_number": null, "onset_of_direct_absorption_at_1_per_μm_eV": 2.42, "onset_above_band_gap_eV": 0.24, "onset_of_direct_absorption_at_10_per_μm_eV": 2.74, "direct_absorption_at_589_nm_per_μm": 0, "efficiency_of_an_ideal_solar_cell_0.5_μm_thick_by_direct_absorption_percent": 12.3}, "structure": {"cell": {"a": 6.14, "b": 10.603, "c": 7.689, "beta": 105.44}, "sites": [["K", "4g", 0, 0.1684, 0], ["Cr", "4h", 0, 0.3334, 0.5], ["Ge", "2c", 0, 0, 0.5], ["S", "4i", 0.272, 0, 0.323], ["S", "8j", 0.226, 0.1663, 0.6751]], "relaxed_in": "r²SCAN", "starting_structure": "a calculated one from the Alexandria database"}, "ground_state": {"method": "r²SCAN", "program": "dft", "energy_above_hull_meV_per_atom": 44, "magnetic_order": "antiferromagnetic"}, "notes_on_the_results": {"notes": ["Every transition is moved up by 0.66 eV, which makes the least direct gap 2.41 eV, as in HSE06. The band gap in HSE06 is 2.18 eV, and without phonons nothing is absorbed between the two.", "The transition across r²SCAN's least direct gap is weak: its Kane energy 2|p|²/m is 0.16 eV, as a mean over polarisations. The first transition at that point whose mean Kane energy is 1 eV or more lies 1.80 eV higher.", "Some polarisation reaches 1 per μm at 2.41 eV, and at 2.84 eV all of them do, a spread of 0.43 eV. The first polarisation lies at 3° from a and the last nearly perpendicular to the ab plane, 83° apart.", "Up to 9 eV, the mean ε₂, smoothed by 0.1 eV, has peaks of 3.1 at 2.8 eV, 7.0 at 3.9 eV, 6.7 at 5.2 eV and 7.7 at 6.8 eV.", "The mean index rises by 0.4042 from 656 to 486 nm, for an Abbe number of 4.4, which doesn't count, since the crystal absorbs at or near those wavelengths.", "Sunlight (AM1.5G) offers 11.0 mA/cm² above the band gap of 2.18 eV, of which a film 500 nm thick on a mirror, with no reflection at its front, absorbs 7.2 by direct transitions. With only the radiative loss of a perfect absorber with that gap, a film's efficiency would be 12.3%.", "The remaining notes are on the crystal's structure and ground state.", "Without a U, the gap in r²SCAN of a compound with moments on an open d shell can be several times too narrow."]}, "run_times": {"this_property": ["HSE06 single point with band energies (22 atoms, 18 k-points, bands at 10 k-points, spin-polarised): 97 s on 16 vCPUs (Intel Xeon).", "r²SCAN single point with independent-particle optics (22 atoms, 96 k-points, 207 bands, k·p interpolation between the k-points, spin-polarised): 2.0 min on 16 vCPUs (Intel Xeon).", "r²SCAN single point with independent-particle optics (22 atoms, 96 k-points, 1 k-point for the optics, 57 empty bands, spin-polarised): 82 s on 16 vCPUs (Intel Xeon).", "Together these used 80 vCPU-minutes."]}}